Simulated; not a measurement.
{"formula": "Fe3Rh2Pt3", "space_group": "Immm", "property": "magnetic moments under pressure", "method": {"name": "r²SCAN, from cells of slightly less and more volume with the shape and atoms relaxed, at 0 K", "program": "dft", "known_error": "In our tests of r²SCAN on three strongly magnetic metals, the net moment's fall with pressure was within 12% of the measured one in two of them, but three times too small in YFe₂, and in 29 crystals whose d ln m/d ln V was 1 or more, another meta-GGA found no magnetic order in half, and typically differed by a factor of two in the rest."}, "notes": ["The values leave out spin–orbit coupling.", "The remaining notes are on the crystal's structure and ground state.", "r²SCAN puts the magnetic metals Cr, Fe and Co too low in energy beside many of their compounds, so one that has been made can seem unstable, most of all where that element is among its competing phases.", "r²SCAN can give a metal moments that are too large, or that the real one lacks, and can choose the wrong order."], "structure": {"cell": {"a": 3.704, "b": 3.905, "c": 15.503}, "sites": [["Fe", "2a", 0, 0, 0], ["Fe", "4j", 0.5, 0, 0.3686], ["Rh", "4i", 0, 0, 0.2531], ["Pt", "2c", 0.5, 0.5, 0], ["Pt", "4j", 0.5, 0, 0.1227]], "relaxed_in": "r²SCAN", "starting_structure": "a calculated one from the Alexandria database"}, "values": {"log_moment_slope_with_log_volume": 0.77, "hydrostatic_bulk_modulus_GPa": 208}, "ground_state": {"method": "r²SCAN", "program": "dft", "energy_above_hull_meV_per_atom": 39, "magnetic_order": "ferromagnetic"}, "notes_on_the_results": {"notes": ["With 2% less and more volume (steps of 0.02 in ln V), and the shape and atoms relaxed, in the same magnetic order, the pressure changes by +4.26 and −4.08 GPa, which is a bulk modulus of 208 GPa. Each 1% of volume changes a by 0.16%, b by 0.42% and c by 0.42%.", "The integral of the spin density's size, which is 1.66 μB per atom, changes by −1.74% when squeezed and by +1.34% when stretched, so d ln m/d ln V is 0.77. The net moment changes by −0.209 and +0.153 μB per formula unit."]}, "run_times": {"this_property": ["r²SCAN relaxation in a fixed cell, 8 runs (8 atoms, 800 k-points, spin-polarised): from 15 s (1 step) to 40 s (4 steps) on 16 vCPUs, summing to 4.0 min."]}}